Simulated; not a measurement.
{"formula": "C10H7BrN2", "space_group": "P2_1/c", "property": "refractive index and optical absorption", "method": {"name": "r²SCAN+rVV10 by independent particles, moved to HSE06's gap, without excitons, local fields, phonons or spin–orbit coupling", "program": "dft", "known_error": "In our tests on three crystals of molecules or rare-gas atoms the refractive index was 6 to 9% too high, partly because their relaxed cells are denser than the measured ones."}, "notes": ["Local fields, which are strong in a molecule or a molecular ion, would lower the index most along its bonds, and can halve the birefringence.", "The onsets rest on HSE06's gap, which is too narrow in such crystals, and leave out excitons, which lower a real edge and so take back much of that error, or reverse it. In our two tests, that gap lay 0.3 and 0.4 eV above the measured edge of absorption.", "The remaining notes are on the crystal's structure and ground state.", "In a crystal of molecules, the gap in r²SCAN+rVV10 was typically 35 to 45% narrower than by G₀W₀ in our tests."], "values": {"refractive_index_at_long_wavelengths": 1.86, "electronic_permittivity": 3.44, "refractive_index_at_589_nm": 1.92, "refractive_index_at_589_nm_by_polarisation": {"along b": 1.77, "at 4° from c": 1.95, "nearly perpendicular to the bc plane": 2.02}, "birefringence_at_long_wavelengths": 0.223, "birefringence_at_589_nm": 0.247, "abbe_number": 19, "onset_of_direct_absorption_at_1_per_μm_eV": 4.09, "onset_above_band_gap_eV": 0.07, "onset_of_direct_absorption_at_10_per_μm_eV": 4.33, "direct_absorption_at_589_nm_per_μm": 0, "efficiency_of_an_ideal_solar_cell_0.5_μm_thick_by_direct_absorption_percent": 0.0}, "structure": {"cell": {"a": 8.308, "b": 10.783, "c": 9.85, "beta": 106.39}, "sites": [["C", "4e", 0.0434, 0.2127, 0.0611], ["C", "4e", 0.0384, 0.0973, 0.8695], ["C", "4e", 0.0565, 0.0217, 0.7595], ["C", "4e", 0.0804, 0.0133, 0.3501], ["C", "4e", 0.128, 0.637, 0.6384], ["C", "4e", 0.145, 0.1482, 0.9979], ["C", "4e", 0.2413, 0.5299, 0.8549], ["C", "4e", 0.2672, 0.6065, 0.7503], ["C", "4e", 0.331, 0.1356, 0.0594], ["C", "4e", 0.4247, 0.2087, 0.9831], ["H", "4e", 0.0635, 0.0731, 0.4332], ["H", "4e", 0.0761, 0.2386, 0.6608], ["H", "4e", 0.2185, 0.7493, 0.5003], ["H", "4e", 0.3461, 0.5029, 0.9431], ["H", "4e", 0.368, 0.1663, 0.1699], ["H", "4e", 0.3718, 0.0391, 0.0593], ["H", "4e", 0.3908, 0.6406, 0.7535], ["N", "4e", 0.1194, 0.7061, 0.5201], ["N", "4e", 0.4973, 0.2323, 0.422], ["Br", "4e", 0.2726, 0.5329, 0.2529]], "relaxed_in": "r²SCAN+rVV10", "starting_structure": "a measured one from the Crystallography Open Database"}, "ground_state": {"method": "r²SCAN+rVV10", "program": "dft", "energy_above_hull_meV_per_atom": 294, "magnetic_order": "none"}, "notes_on_the_results": {"notes": ["Every transition is moved up by 0.71 eV, which makes the least direct gap 4.04 eV, as in HSE06. The band gap in HSE06 is 4.02 eV, and without phonons nothing is absorbed between the two.", "The transition across r²SCAN+rVV10's least direct gap, at Γ, is forbidden or nearly so: its Kane energy 2|p|²/m is under 0.01 eV. The first transition at that point whose mean Kane energy is 1 eV or more lies 0.28 eV higher.", "Some polarisation reaches 1 per μm at 4.06 eV, and at 4.33 eV all of them do, a spread of 0.26 eV. The first polarisation lies at 23° from c and the last at 53° from c, 76° apart.", "Up to 11 eV, the mean ε₂, smoothed by 0.1 eV, has 5 peaks, of which the lowest in energy and the most prominent are 4.1 at 4.5 eV, 4.2 at 5.0 eV, 4.2 at 5.3 eV and 3.4 at 8.8 eV.", "The remaining notes are on the crystal's structure and ground state.", "Its volume ends 7% smaller than in the measured structure from which it began. The calculation leaves out thermal and zero-point expansion."]}, "run_times": {"this_property": ["HSE06 single point with band energies (80 atoms, 6 k-points, bands at 6 k-points): 67 s on 32 vCPUs (Intel Xeon).", "r²SCAN+rVV10 single point with independent-particle optics (80 atoms, 24 k-points, 328 bands, k·p interpolation between the k-points): 55 s on 16 vCPUs (Intel Xeon).", "r²SCAN+rVV10 single point with independent-particle optics (80 atoms, 24 k-points, 1 k-point for the optics, 114 empty bands): 59 s on 16 vCPUs (Intel Xeon).", "Together these used 66 vCPU-minutes."]}}